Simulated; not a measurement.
{"material": "amorphous B₀.₉Si₀.₁O₁.₁₃N₀.₂₈ on GaAs", "family": "amorphous insulators on silicon, germanium and other cubic channels", "design": {"channel": "GaAs", "host": "B", "guest": "Si", "share": 0.1, "nitrogen": 0.2}, "what": "one cell of amorphous B₀.₉Si₀.₁O₁.₁₃N₀.₂₈", "formula": "B50N16O63Si6", "method": "Quenched from the melt with the learned potential PET-MAD, which also gave the vibrations, and relaxed with its cell in r²SCAN (our DFT code). The gap with vibrations is from one snapshot, so its difference from the gap at rest is noisy. A gap is at Γ. It passes over one filled level for every 20 anions, and up to as many empty ones that are spread over fewer than ten atoms. The optical permittivity is from r²SCAN in VASP.", "check_against_measurements": {"summary": "This method failed its check, against internal photoemission from one group on 12 channels and photoemission from seven groups on silicon. Between channels, a change in the insulator's conduction edge over the channel's valence edge was 0.68 eV off (root mean square), where 0.5 was allowed and predicting no change gives 0.70. A change of insulator was 0.69 eV off for electrons, against 0.64, and 0.87 for holes, against 0.92. Without silica, both were about twice as far off as predicting no change. Against internal photoemission, the conduction edges of insulators other than silica lay 0.5 eV too low on silicon, on average, and 0.5 eV too high on germanium. Barriers for holes were 0.7 eV too high on average, and Al₂O₃'s and HfO₂'s on silicon 0.9 to 2.3 eV too high. Nine of the alloy channels weren't compared, SiGe among them. The channel's gap, which the barrier for electrons subtracts, is unchecked, as are the density, the permittivity and the bonds.", "properties": {}}, "caveats": ["By our own rule, a cell is partly crystallised if its cations' strongest Bragg peak is over half a perfect crystal's. Glassy ones have 0.15 to 0.4 of it, and some lie between.", "The hybrid's gaps of these glasses can miss those of real films by about 2 eV either way. Silica's is 9.9 eV against a measured 8.9 (Afanas'ev and Stesmans, 2000)."], "quench_ps": 13.8, "partly_crystallised": false, "density_g_cm3": 1.709, "optical_permittivity_zz": 2.253, "gap_ev": {"r2scan": 5.64, "hse06": 6.56, "dielectric_dependent_pbe0": 9.037, "dielectric_dependent_pbe0_with_vibrations": 8.303}, "cations": {"B": {"anions_around": 2.9, "median_bond_angstrom": 1.375}, "Si": {"anions_around": 4.0, "median_bond_angstrom": 1.627}}, "largest_force_left_ev_angstrom": 0.037, "structure_from_learned_potential": {"lattice_angstrom": [[12.341, 0.0, 0.0], [0.0, 12.341, 0.0], [0.0, 0.0, 12.341]], "sites_fractional": [["B", 0.0967, 0.9701, 0.4682], ["B", 0.861, 0.6398, 0.0469], ["B", 0.5766, 0.9854, 0.8791], ["N", 0.6326, 0.4318, 0.6641], ["B", 0.9914, 0.7091, 0.5927], ["B", 0.1662, 0.6485, 0.673], ["B", 0.8324, 0.2844, 0.6879], ["O", 0.1658, 0.8165, 0.2421], ["O", 0.1486, 0.5443, 0.7029], ["O", 0.9577, 0.4945, 0.4275], ["B", 0.439, 0.7484, 0.0516], ["B", 0.0577, 0.442, 0.4212], ["O", 0.5945, 0.5926, 0.3292], ["O", 0.1429, 0.5302, 0.1998], ["O", 0.4535, 0.2037, 0.8571], ["B", 0.5392, 0.0368, 0.6657], ["O", 0.8707, 0.3974, 0.0485], ["O", 0.3402, 0.8856, 0.7284], ["B", 0.3981, 0.7349, 0.5114], ["B", 0.4892, 0.3575, 0.1015], ["N", 0.3537, 0.9801, 0.4993], ["O", 0.3649, 0.904, 0.3399], ["N", 0.4309, 0.6429, 0.0695], ["O", 0.9479, 0.5677, 0.0996], ["O", 0.836, 0.2269, 0.9767], ["B", 0.1668, 0.9125, 0.9623], ["Si", 0.5975, 0.5335, 0.5769], ["O", 0.4792, 0.7016, 0.4417], ["O", 0.1941, 0.1015, 0.0784], ["O", 0.5216, 0.0218, 0.9706], ["B", 0.9703, 0.6855, 0.3887], ["B", 0.8174, 0.7427, 0.4965], ["O", 0.3414, 0.0483, 0.832], ["B", 0.7984, 0.9793, 0.3103], ["O", 0.7533, 0.2834, 0.6112], ["O", 0.7481, 0.2818, 0.1415], ["O", 0.8054, 0.2636, 0.7939], ["O", 0.696, 0.5544, 0.4911], ["B", 0.4403, 0.0981, 0.8229], ["O", 0.5553, 0.2825, 0.1502], ["O", 0.7621, 0.5008, 0.3212], ["O", 0.8131, 0.5863, 0.9653], ["B", 0.1981, 0.4835, 0.2888], ["B", 0.1589, 0.0951, 0.6243], ["O", 0.6969, 0.5057, 0.8408], ["B", 0.9149, 0.4572, 0.1259], ["B", 0.1698, 0.9127, 0.2926], ["O", 0.5105, 0.4763, 0.8146], ["O", 0.1768, 0.913, 0.4083], ["B", 0.4391, 0.5484, 0.1117], ["B", 0.5156, 0.398, 0.4465], ["O", 0.6606, 0.2551, 0.3068], ["N", 0.7885, 0.8781, 0.2465], ["O", 0.9882, 0.2447, 0.8541], ["B", 0.8148, 0.2988, 0.0566], ["B", 0.6461, 0.2433, 0.4148], ["B", 0.4236, 0.9727, 0.406], ["O", 0.3012, 0.7804, 0.4795], ["B", 0.4018, 0.4565, 0.2838], ["Si", 0.6589, 0.7898, 0.8353], ["B", 0.8794, 0.2462, 0.8752], ["O", 0.1474, 0.4947, 0.3896], ["B", 0.6524, 0.2751, 0.1997], ["O", 0.9357, 0.731, 0.6864], ["O", 0.0008, 0.9742, 0.4119], ["O", 0.4666, 0.3401, 0.993], ["B", 0.4097, 0.4588, 0.7869], ["N", 0.5373, 0.0366, 0.7821], ["O", 0.0578, 0.3312, 0.4352], ["B", 0.1353, 0.8107, 0.1348], ["O", 0.8699, 0.0623, 0.3047], ["O", 0.5261, 0.009, 0.3916], ["B", 0.8288, 0.7613, 0.6872], ["B", 0.4893, 0.6202, 0.3654], ["O", 0.6147, 0.9915, 0.5958], ["B", 0.3, 0.8866, 0.4397], ["B", 0.6621, 0.3428, 0.5921], ["N", 0.2018, 0.9165, 0.8663], ["N", 0.6064, 0.3296, 0.4865], ["O", 0.7718, 0.7711, 0.5915], ["Si", 0.0536, 0.6233, 0.1813], ["O", 0.8683, 0.3115, 0.3907], ["N", 0.4479, 0.8498, 0.0345], ["O", 0.7789, 0.7789, 0.7816], ["O", 0.6541, 0.9068, 0.892], ["B", 0.9665, 0.2691, 0.4217], ["O", 0.4537, 0.0966, 0.6218], ["N", 0.9962, 0.6753, 0.2895], ["O", 0.0976, 0.6875, 0.5925], ["O", 0.6733, 0.1465, 0.4605], ["O", 0.2666, 0.1131, 0.6239], ["O", 0.1343, 0.3596, 0.7422], ["B", 0.2947, 0.9487, 0.8085], ["B", 0.6822, 0.5534, 0.3805], ["O", 0.3382, 0.2038, 0.0134], ["N", 0.4505, 0.4509, 0.1605], ["B", 0.7456, 0.844, 0.3541], ["B", 0.2002, 0.4507, 0.7376], ["B", 0.4208, 0.2469, 0.9536], ["O", 0.7591, 0.7464, 0.4004], ["O", 0.9338, 0.4262, 0.2286], ["O", 0.5535, 0.7897, 0.7569], ["B", 0.1645, 0.0096, 0.13], ["B", 0.3262, 0.7822, 0.6908], ["O", 0.2882, 0.4271, 0.2757], ["O", 0.4648, 0.3822, 0.3523], ["O", 0.0989, 0.7144, 0.0964], ["O", 0.493, 0.4907, 0.5091], ["O", 0.4048, 0.5697, 0.3199], ["O", 0.9822, 0.1604, 0.4322], ["Si", 0.8718, 0.4358, 0.3456], ["O", 0.3648, 0.0208, 0.0798], ["Si", 0.0432, 0.2681, 0.7346], ["Si", 0.6326, 0.0238, 0.4679], ["O", 0.6537, 0.6829, 0.9125], ["B", 0.6158, 0.468, 0.7749], ["B", 0.3558, 0.0593, 0.582], ["O", 0.1587, 0.0089, 0.2419], ["N", 0.4157, 0.736, 0.6265], ["B", 0.9484, 0.0688, 0.384], ["O", 0.9384, 0.3003, 0.6576], ["N", 0.1393, 0.9094, 0.0716], ["B", 0.7179, 0.5929, 0.9067], ["O", 0.091, 0.157, 0.6844], ["B", 0.3034, 0.109, 0.0532], ["N", 0.8403, 0.7383, 0.0938], ["B", 0.5188, 0.7222, 0.6772], ["B", 0.8207, 0.8085, 0.1672], ["N", 0.3106, 0.4475, 0.7636], ["N", 0.9311, 0.7143, 0.4903], ["N", 0.73, 0.949, 0.4021], ["O", 0.1143, 0.0088, 0.5665], ["O", 0.5865, 0.6385, 0.6516], ["O", 0.2401, 0.7178, 0.7163], ["B", 0.4469, 0.9616, 0.0299]]}, "structure_after_r2scan": {"lattice_angstrom": [[11.686, 0.123, -0.135], [0.123, 12.803, -0.508], [-0.135, -0.508, 12.627]], "sites_fractional": [["B", 0.0543, 0.9906, 0.5129], ["B", 0.8695, 0.6435, 0.0432], ["B", 0.5766, 0.9827, 0.8672], ["N", 0.6416, 0.4414, 0.6462], ["B", 0.0064, 0.6947, 0.5836], ["B", 0.167, 0.6321, 0.685], ["B", 0.8168, 0.2839, 0.6969], ["O", 0.2442, 0.7933, 0.2118], ["O", 0.1458, 0.5404, 0.7247], ["O", 0.9746, 0.4969, 0.4166], ["B", 0.4802, 0.7485, 0.0545], ["B", 0.0779, 0.442, 0.4002], ["O", 0.5963, 0.6092, 0.3318], ["O", 0.1593, 0.5287, 0.1845], ["O", 0.4321, 0.1901, 0.8624], ["B", 0.5339, 0.0367, 0.6655], ["O", 0.84, 0.4187, 0.0564], ["O", 0.3099, 0.8816, 0.7254], ["B", 0.3756, 0.736, 0.5103], ["B", 0.4864, 0.3562, 0.0935], ["N", 0.3234, 0.9656, 0.4993], ["O", 0.3752, 0.8873, 0.326], ["N", 0.4817, 0.6477, 0.0744], ["O", 0.9516, 0.571, 0.1007], ["O", 0.7857, 0.2554, 0.9801], ["B", 0.1581, 0.9017, 0.9708], ["Si", 0.6048, 0.5384, 0.5668], ["O", 0.4579, 0.7032, 0.4395], ["O", 0.1971, 0.0817, 0.1007], ["O", 0.5205, 0.013, 0.9601], ["B", 0.9948, 0.6923, 0.3833], ["B", 0.8311, 0.7497, 0.4868], ["O", 0.3197, 0.0395, 0.8342], ["B", 0.7906, 0.9802, 0.3104], ["O", 0.7437, 0.276, 0.6112], ["O", 0.7401, 0.3066, 0.1617], ["O", 0.7742, 0.2695, 0.7958], ["O", 0.7057, 0.5621, 0.4852], ["B", 0.4222, 0.0868, 0.8249], ["O", 0.5417, 0.277, 0.143], ["O", 0.7675, 0.5104, 0.3142], ["O", 0.8273, 0.5933, 0.9539], ["B", 0.2155, 0.478, 0.2653], ["B", 0.1301, 0.1157, 0.6537], ["O", 0.7079, 0.5261, 0.8177], ["B", 0.9102, 0.4703, 0.1253], ["B", 0.2809, 0.8856, 0.2632], ["O", 0.5302, 0.4444, 0.8106], ["O", 0.1251, 0.9049, 0.5175], ["B", 0.4775, 0.5552, 0.1078], ["B", 0.5274, 0.4045, 0.4283], ["O", 0.6443, 0.2291, 0.2972], ["N", 0.7865, 0.8787, 0.2473], ["O", 0.9579, 0.2704, 0.8832], ["B", 0.7864, 0.3236, 0.0675], ["B", 0.6379, 0.2344, 0.4047], ["B", 0.404, 0.9523, 0.4141], ["O", 0.2716, 0.7815, 0.4816], ["B", 0.419, 0.4601, 0.2627], ["Si", 0.6608, 0.7907, 0.8251], ["B", 0.8414, 0.2661, 0.8863], ["O", 0.1692, 0.4899, 0.3661], ["B", 0.6393, 0.2732, 0.2029], ["O", 0.9468, 0.7203, 0.6747], ["O", 0.9832, 0.9936, 0.4254], ["O", 0.4402, 0.3309, 0.9946], ["B", 0.4191, 0.4388, 0.7956], ["N", 0.5263, 0.0314, 0.7781], ["O", 0.0767, 0.335, 0.407], ["B", 0.1688, 0.7947, 0.1277], ["O", 0.8569, 0.0644, 0.3023], ["O", 0.5058, 0.9998, 0.4151], ["B", 0.836, 0.7566, 0.674], ["B", 0.4821, 0.6257, 0.3614], ["O", 0.6239, 0.0066, 0.5999], ["B", 0.2382, 0.8839, 0.5001], ["B", 0.6621, 0.3449, 0.5788], ["N", 0.1801, 0.9141, 0.8749], ["N", 0.61, 0.33, 0.4719], ["O", 0.7806, 0.7772, 0.5803], ["Si", 0.0706, 0.6245, 0.1758], ["O", 0.8748, 0.3222, 0.3672], ["N", 0.4801, 0.8453, 0.0333], ["O", 0.7807, 0.7687, 0.7653], ["O", 0.6649, 0.9111, 0.8708], ["B", 0.979, 0.2769, 0.3931], ["O", 0.4382, 0.083, 0.6196], ["N", 0.0231, 0.6841, 0.2864], ["O", 0.1118, 0.6518, 0.5894], ["O", 0.6571, 0.145, 0.4548], ["O", 0.2419, 0.1013, 0.6295], ["O", 0.1133, 0.3832, 0.7965], ["B", 0.2692, 0.9436, 0.8121], ["B", 0.6875, 0.5641, 0.3771], ["O", 0.3372, 0.1828, 0.0281], ["N", 0.4778, 0.4601, 0.1476], ["B", 0.7502, 0.8495, 0.3528], ["B", 0.1932, 0.4539, 0.7687], ["B", 0.4036, 0.2319, 0.961], ["O", 0.7715, 0.7563, 0.392], ["O", 0.946, 0.4367, 0.2186], ["O", 0.5409, 0.7852, 0.757], ["B", 0.188, 0.9875, 0.1438], ["B", 0.308, 0.7772, 0.6956], ["O", 0.3069, 0.4166, 0.244], ["O", 0.4899, 0.3938, 0.3278], ["O", 0.1128, 0.7058, 0.0929], ["O", 0.498, 0.4944, 0.4932], ["O", 0.402, 0.5682, 0.3084], ["O", 0.9927, 0.173, 0.403], ["Si", 0.8815, 0.4422, 0.3329], ["O", 0.3776, 0.0075, 0.0842], ["Si", 0.0298, 0.2868, 0.7755], ["Si", 0.6272, 0.0267, 0.473], ["O", 0.6647, 0.6962, 0.9035], ["B", 0.6286, 0.4695, 0.759], ["B", 0.3332, 0.0497, 0.5833], ["O", 0.2207, 0.9772, 0.2473], ["N", 0.3973, 0.735, 0.6223], ["B", 0.9424, 0.0803, 0.3784], ["O", 0.9299, 0.3036, 0.6841], ["N", 0.15, 0.8935, 0.0792], ["B", 0.7304, 0.607, 0.892], ["O", 0.1022, 0.1828, 0.7381], ["B", 0.3078, 0.093, 0.0671], ["N", 0.8492, 0.7407, 0.0924], ["B", 0.5072, 0.7206, 0.6718], ["B", 0.8236, 0.811, 0.1658], ["N", 0.3114, 0.439, 0.7823], ["N", 0.9492, 0.7142, 0.4832], ["N", 0.727, 0.9523, 0.4022], ["O", 0.0442, 0.0659, 0.5947], ["O", 0.5822, 0.6418, 0.6422], ["O", 0.2335, 0.7092, 0.7331], ["B", 0.4627, 0.9521, 0.027]]}, "run_times": ["r²SCAN and HSE06 on the channel's crystal in our DFT code (8 atoms): 46 s on 16 vCPUs (Intel Xeon).", "melt, quench and vibrations of the glass with PET-MAD, 6 runs (135 atoms): 2,641 to 3,472 s each on 4 vCPUs (AMD EPYC).", "r²SCAN relaxation of the glass in our DFT code, 6 runs (135 atoms): 165 to 1,477 s each on 16 vCPUs (AMD EPYC, Intel Xeon).", "levels of the glass in our DFT code, once with HSE06 and twice with dielectric-dependent PBE0, 6 runs (135 atoms): 257 to 889 s each on 16 vCPUs (AMD EPYC, Intel Xeon).", "melt and quench of the insulator on the channel with PET-MAD, 10 runs (270 atoms): 627 to 1,609 s each on 16 vCPUs (AMD EPYC, Intel Xeon).", "r²SCAN relaxation of the stack in our DFT code, 10 runs (270 atoms): 295 to 1,028 s each on 16 vCPUs (AMD EPYC, Intel Xeon)."]}